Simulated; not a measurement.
{"formula": "Au2MnSn", "space_group": "P4/mmm", "property": "Mössbauer parameters", "of": {"nucleus": "197Au"}, "method": {"name": "r²SCAN", "program": "dft", "known_error": "Those of linear gold(I) were 11 to 38% too small, and those of square-planar gold(III) up to 1.9 mm/s off, most of all where the measured one is near zero. These runs use the DFT code's usual PAW data, as the ground state did."}, "notes": ["The hyperfine field rests on the calculated magnetic order, leaves out its orbital and dipolar parts, which can be as large, and isn't given as a value. It has hardly been tested at this nucleus, and may be several times off.", "Spin–orbit coupling is left out, which can move the gradients at and beside Au and Sn. In our tests it moved some heavy elements' by next to nothing, and Bi's in Bi₂Se₃ by over half.", "The gradients are those of the magnetic state, whose order, uneven filling of the orbitals or slight distortion can give a site a gradient or an asymmetry that the structure's symmetry forbids.", "The line was fitted to shifts from −1.47 to +2.45 mm/s, so one outside that range may be further off.", "The remaining notes are on the crystal's structure and ground state.", "r²SCAN can give a metal moments that are too large, or that the real one lacks, and can choose the wrong order."], "structure": {"cell": {"a": 3.501, "c": 6.159}, "sites": [["Au", "2g", 0, 0, 0.2256], ["Mn", "1c", 0.5, 0.5, 0], ["Sn", "1d", 0.5, 0.5, 0.5]], "relaxed_in": "r²SCAN", "starting_structure": "a calculated one from the Alexandria database"}, "values": {"sites": {"Au": {"isomer_shift_mm_per_s": null, "quadrupole_splitting_mm_per_s": -1.16, "Vzz_1e21_V_per_m2": -10.9, "asymmetry": 0, "Vzz_axis": "along c (towards a neighbouring Au)", "contact_hyperfine_field_T": null}}}, "ground_state": {"method": "r²SCAN", "program": "dft", "energy_above_hull_meV_per_atom": 98, "magnetic_order": "ferromagnetic"}, "notes_on_the_results": {"notes": ["The parameters are for atoms at rest. Velocities are for the γ ray of 77.3 keV. The splitting has the sign of eQVzz, for the ground level's tabulated quadrupole moment Q of +547 mb (Stone, IAEA, INDC(NDS)-0833, 2021).", "At Au the isomer shift comes out as +3.01 mm/s.", "At Au the calculation gives a contact hyperfine field of −125.0 T, counted as positive along the crystal's net spin moment.", "By Löwdin's projections in the DFT code, Au's d orbitals hold 9.70 electrons, and dxy + dx²−y² − (dxz + dyz)/2 − dz² is +0.01, with z along the axis of Vzz. These counts move charge from anions to cations, so they compare only between sites with like neighbours, and to about 0.03 electron. A positive imbalance makes Vzz more positive, but uneven p orbitals, which aren't counted, often outweigh it.", "The isomer shift is against a source in Pt, from the density at the nucleus by a straight line that is fitted to the measured shifts of 12 sites. It misses those by nearly a fifth of their range, so the shift isn't given as a value."]}, "run_times": {"this_property": ["r²SCAN single point with electric field gradients (4 atoms, 13,312 k-points, spin-polarised): 28 s on 16 vCPUs (AMD EPYC).", "r²SCAN single point with electric field gradients on a coarser k-mesh as a check (4 atoms, 5,202 k-points, spin-polarised): 2.6 min on 4 vCPUs (Intel Xeon).", "r²SCAN single point (4 atoms, 2,744 k-points, spin-polarised): 75 s on 4 vCPUs (AMD EPYC).", "Together these used 23 vCPU-minutes."]}}